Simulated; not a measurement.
{"formula": "AgHfO(PO4)", "space_group": "C2/c", "property": "elastic stiffness", "method": {"name": "r²SCAN, from the stresses under strains of about 1% with the atoms relaxed, at 0 K", "program": "dft", "known_error": "In our tests of r²SCAN on semiconductors and insulators without moments, the bulk modulus was typically 6% from the measured one (167 crystals), and the shear modulus 4%, mostly too high (57)."}, "notes": ["The constants are the independent ones, in Voigt's notation, with x along a and y in the plane of a and b.", "The first three moduli are a polycrystal's, as Hill's means of Reuss's and Voigt's bounds, and they give the sound speeds and the Debye temperature. The hydrostatic bulk modulus is a single crystal's, in the limit of zero pressure. The minimum conductivity is Cahill's estimate of what vibrations alone would carry in the same solid fully disordered, at high temperature, and isn't the crystal's.", "An elastically stable crystal can still have unstable vibrations.", "The values leave out spin–orbit coupling.", "The remaining notes are on the crystal's structure and ground state.", "r²SCAN puts Cu's and Ag's filled d levels too high, so such a compound's gap is typically 0.8 to 1.5 eV too narrow, and can close."], "caution": "Some of these results are doubtful; see the notes after them.", "structure": {"cell": {"a": 7.111, "b": 8.708, "c": 7.606, "beta": 117.04}, "sites": [["Ag", "4e", 0, 0.3264, 0.25], ["Hf", "4a", 0, 0, 0], ["P", "4e", 0, 0.6758, 0.25], ["O", "4e", 0, 0.0743, 0.25], ["O", "8f", 0.0737, 0.2227, 0.6275], ["O", "8f", 0.1805, 0.431, 0.887]], "relaxed_in": "r²SCAN", "starting_structure": "a calculated one from the Alexandria database"}, "values": {"bulk_modulus_GPa": 102, "shear_modulus_GPa": 35.1, "young_modulus_GPa": 94.4, "poisson_ratio": 0.35, "elastically_stable": true, "elastic_constants_GPa": {"C11": 111, "C12": 83.1, "C13": 50.1, "C22": 271, "C23": 101, "C33": 179, "C44": 7.6, "C55": 86.1, "C66": 39.4, "C15": 29.8, "C25": -0.1, "C35": -27.0, "C46": 4.0}, "density_g_per_cm3": 6.29, "hydrostatic_bulk_modulus_GPa": 89.7, "bulk_modulus_bounds_GPa": [89.7, 114], "shear_modulus_bounds_GPa": [21.7, 48.4], "universal_anisotropy_index": 6.4, "bulk_over_shear_modulus": 2.91, "young_moduli_along_x_y_z_GPa": [69.5, 183, 122], "linear_compressibilities_along_x_y_z_per_TPa": [8.04, 0.1, 3.01], "longitudinal_sound_speed_km_per_s": 4.86, "transverse_sound_speed_km_per_s": 2.36, "mean_sound_speed_km_per_s": 2.65, "debye_temperature_K": 335, "minimum_lattice_thermal_conductivity_W_per_m_K": 0.96}, "ground_state": {"method": "r²SCAN", "program": "dft", "energy_above_hull_meV_per_atom": 41, "magnetic_order": "none"}, "notes_on_the_results": {"notes": ["The crystal is so anisotropic that its polycrystal's shear modulus, and what follows from that, is only a rough guide."]}, "run_times": {"this_property": ["r²SCAN relaxation in a fixed cell for the elastic constants, 9 runs (16 atoms, 100 k-points): from 10 s (6 steps) to 30 s (7 steps) on 16 vCPUs (AMD EPYC), summing to 3.0 min."]}}